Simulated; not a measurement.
{"formula": "KSrNpBr6", "space_group": "P-31c", "property": "magnetic ordering temperature, exchange couplings and magnons", "method": {"name": "r²SCAN+U (U = 1 eV on Np) fit to collinear orders' energies, with a classical Monte Carlo", "program": "The DFT code and UppASD 6.0.2", "known_error": "Our tests had too few crystals with such spins to give its error."}, "notes": ["These values belong to the calculated collinear order, which may well not be the real one, and another order would have others.", "The couplings are from the energies of collinear orders, with the relaxed crystal held. 9 runs were made, in cells of up to 36 atoms. The k-meshes have 9 to 18 points.", "The remaining notes are on the crystal's structure and ground state.", "The ground state's moments on neptunium are the spins alone, without the orbital moments that spin–orbit coupling brings. The real moments on neptunium, and their order, may be quite different, or they may vanish.", "With spin–orbit coupling a gap in r²SCAN+U is usually too narrow, so it needn't be nearer the real one than the gap without.", "r²SCAN+U can choose the wrong magnetic order, or give one to a crystal that really has none."], "caution": "Some of these results are doubtful; see the notes after them.", "structure": {"cell": {"a": 7.791, "c": 13.662}, "sites": [["K", "2b", 0, 0, 0], ["Sr", "2c", "1/3", "2/3", 0.25], ["Np", "2d", "2/3", "1/3", 0.25], ["Br", "12i", 0.0129, 0.3655, 0.6311]], "relaxed_in": "r²SCAN+U (U = 1 eV on Np)", "starting_structure": "a calculated one from the Alexandria database"}, "values": {"curie_temperature_K": null}, "ground_state": {"method": "r²SCAN+U", "program": "dft", "energy_above_hull_meV_per_atom": 37, "magnetic_order": "ferromagnetic", "kind_of_order_is_decided_in_this_method": false}, "notes_on_the_results": {"notes": ["Because of the f moments of Np, none of the figures below is given as a value.", "They are fitted to E = −Σ J e·e over pairs of unit vectors, so a positive J favours parallel spins. There are 2 couplings, out to 8.2 Å, which take in those of longer bonds. The fit misses the energies by 0.00 meV per spin, where those energies span 0.02 meV per spin. The spins are Np 4.0 μB, by the orders' net moments. Spin–orbit coupling is left out, and the functional describes the f moments of Np badly, so what follows may be far from the truth.", "No coupling reaches 0.01 meV, so its spins are as good as free, and there are no values.", "The remaining notes are on the crystal's structure and ground state.", "The magnetic order is undecided, since the lowest states are too close to rank with confidence. The spins lie 7.8 Å or more apart and hardly couple, so they would be paramagnetic at all but the lowest temperatures."]}, "run_times": {"this_property": ["r²SCAN+U single point, 2 runs (18 atoms, 18 k-points, spin-polarised): 84 s to 2.1 min each on 4 vCPUs (Intel Xeon).", "r²SCAN+U single point, 7 runs (36 atoms, spin-polarised): from 43 s (9 k-points) to 95 s (12 k-points) on 16 vCPUs (Intel Xeon), summing to 6.9 min.", "Together these used 2.1 vCPU-hours."]}}